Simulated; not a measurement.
{"formula": "HfSe2S", "space_group": "P2_1/m", "property": "spin–orbit splittings at the band edges", "method": {"name": "r²SCAN with spin–orbit coupling", "program": "dft", "known_error": "In our tests on 11 semiconductors with no atom heavier than tellurium, r²SCAN's split-off energies were typically 5% under the measured ones (in Carrier and Wei, arXiv:cond-mat/0403409), while its gaps are usually too narrow, and its spin splittings have had only one test against measurement (Sakano et al., arXiv:1205.3005)."}, "notes": ["The bands, and so the gap, were made self-consistent with spin–orbit coupling, with no atom moved.", "The crystal has an inversion, which with time reversal keeps every level twofold, so no band's spins are split.", "Coordinates of k are in the reciprocal axes of the conventional cell."], "caution": "The crystal's structure or ground state is in some doubt; see the notes after the results.", "values": {"r²SCAN_gap_without_the_coupling_eV": 0.61, "r²SCAN_gap_with_the_coupling_eV": 0.57, "valence_top_at": "near k = (0.08, 0, 0.25)", "conduction_bottom_at": "zone-boundary point k = (0.5, 0, 0)", "valence_split_off_energy_eV": 0.16, "valence_spin_splitting_meV": 0, "valence_spin_splitting_coefficient_α_eV_Å": 0, "conduction_spin_splitting_meV": 0, "conduction_spin_splitting_coefficient_α_eV_Å": 0}, "structure": {"cell": {"a": 5.252, "b": 3.671, "c": 9.333, "beta": 97.67}, "sites": [["Hf", "2e", 0.2165, 0.25, 0.3534], ["Se", "2e", 0.0535, 0.25, 0.8219], ["Se", "2e", 0.6078, 0.25, 0.8287], ["S", "2e", 0.7377, 0.25, 0.4511]], "relaxed_in": "r²SCAN+rVV10", "starting_structure": "a calculated one from the Open Quantum Materials Database"}, "ground_state": {"method": "r²SCAN+rVV10", "program": "dft", "energy_above_hull_meV_per_atom": 0, "magnetic_order": "none"}, "notes_on_the_results": {"notes": ["Without the coupling, the valence edge at Γ has three levels within 253 meV. With it, the second pair of levels there lies 164 meV lower than the first, and the third 314 meV lower. That fits one threefold level which the crystal field has split, with a split-off energy of 156 meV, though the levels' orbitals weren't examined.", "Without the coupling, the conduction edge isn't a threefold level that lies clear of the other bands, so it gets no split-off energy.", "The remaining notes are on the crystal's structure and ground state.", "At its size, the gap in r²SCAN+rVV10 is typically 20 to 40% too narrow, by our tests, and can be under half the real one."]}, "run_times": {"this_property": ["r²SCAN single point, 2 runs (8 atoms): 4 s (48 k-points) and 37 s (210 k-points) on 4 vCPUs (Intel Xeon).", "r²SCAN single point with band energies, 2 runs (8 atoms, 126 k-points): 12 s (bands at 15 k-points) and 22 s (bands at 189 k-points) on 4 vCPUs (Intel Xeon).", "r²SCAN+SOC single point with band energies (8 atoms, 80 k-points, with a search for the band edges over many further k-points): 13 s on 16 vCPUs (AMD EPYC).", "Together these used 8.5 vCPU-minutes."]}}